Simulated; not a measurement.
{"series": "A molecule breaks one of a surface atom's bonds (the proton's relay: none; the surface: Si(100)-(2×1), with one H on each dimer atom; the site: 1; the bond: to *SiH (a dimer bond); the atom's end groups: Br; the atom's bonds to the solid: 3)", "what_changes": "the etchant", "about": "These values are gathered from the members' own records, and the series may have further members that aren't given here. A pair of members is compared in the methods that have both. The methods disagree on it if two put it in opposite orders, each by more than any stated margin, and it's otherwise too close to tell if one is within that margin. Signs are counted likewise. A percentage is null where the mean size is within the margin. Agreement between methods doesn't show that they're right.", "quantities": [{"quantity": "the barrier from the lowest earlier minimum on the surface to the saddle, in eV", "methods_and_checks": [{"for": ["Br₂", "HF", "H₂O"], "about": "Plane-wave PAW DFT on slabs in VASP 6.6.1, with no zero-point terms. A learned potential proposed the structures, r²SCAN+rVV10 converged them, and any other method is a single point on those. Where 17 saddles from the same search were set against experiments, mostly for small molecules on silicon and metals, r²SCAN+rVV10's energy from the gas was off by 0.38 eV on average (70% of their mean size), and too low in 16. Against seven measured activation energies of eliminations from silanes, halodisilanes and germanes in the gas, r²SCAN+rVV10 with zero-point terms was off by 0.18 eV on average (8%), and missed our mark on the changes between like reactions (0.28 eV off, or about 100% of their mean size). On those molecules ωB97M-V (7%) and CCSD(T) (5%) met our marks. The highest step of one atom's removal didn't predict the measured activation energies of eight whole etches of Si and SiO₂, and missed our mark. Three of those, all by halogens or their atoms, had a stage for which no path to a stable product was found, and the other five were off by 0.8 eV on average (about 80%). These checks, and any counts of repeated searches, are from calculations in our DFT code, another code. The quickest 26 of 28 steps that were searched afresh in both codes had the same sort of outcome, though in one a search found only a part of the path. Their r²SCAN+rVV10 barriers and other energies differed by a mean 0.018 eV (under 2%), and by at most 0.05 eV but for two reaction energies (0.13 and 0.28 eV), whose searches probably found different products. The other 2 weren't compared. RPBE has no dispersion term, so can put a state that dispersion binds, as it does a large adsorbed molecule, far too high. The methods' agreement is therefore also counted without it. A value “on a cluster” is a hybrid's on the slab, corrected to the named method on a cluster that is cut from it, and so isn't independent of that hybrid's."}, {"for": ["HBr", "HCl"], "about": "Plane-wave PAW DFT on slabs in VASP 6.6.1, with no zero-point terms. A learned potential proposed the structures, r²SCAN+rVV10 converged them, and any other method is a single point on those. Where 17 saddles from the same search were set against experiments, mostly for small molecules on silicon and metals, r²SCAN+rVV10's energy from the gas was off by 0.38 eV on average (70% of their mean size), and too low in 16. Against seven measured activation energies of eliminations from silanes, halodisilanes and germanes in the gas, r²SCAN+rVV10 with zero-point terms was off by 0.18 eV on average (8%), and missed our mark on the changes between like reactions (0.28 eV off, or about 100% of their mean size). On those molecules ωB97M-V (7%) and CCSD(T) (5%) met our marks. The highest step of one atom's removal didn't predict the measured activation energies of eight whole etches of Si and SiO₂, and missed our mark. Three of those, all by halogens or their atoms, had a stage for which no path to a stable product was found, and the other five were off by 0.8 eV on average (about 80%). These checks, and any counts of repeated searches, are from calculations in our DFT code, another code. The quickest 26 of 28 steps that were searched afresh in both codes had the same sort of outcome, though in one a search found only a part of the path. Their r²SCAN+rVV10 barriers and other energies differed by a mean 0.018 eV (under 2%), and by at most 0.05 eV but for two reaction energies (0.13 and 0.28 eV), whose searches probably found different products. The other 2 weren't compared. RPBE has no dispersion term, so can put a state that dispersion binds, as it does a large adsorbed molecule, far too high. The methods' agreement is therefore also counted without it."}], "members": [{"member": "Br₂", "note": "Its own record lists a doubt. A search for the etchant's first reaction there has a record of its own. Its path was found by leading the etchant in along one line, and a free one may react elsewhere first. Its molecule's second half binds only later, and may well land elsewhere.", "r²SCAN+rVV10": 0.46, "HSE06-D3(BJ)": 0.59, "rev-vdW-DF2": 0.37, "RPBE": 0.61, "ωB97M-V on a cluster": 0.9}, {"member": "HBr", "note": "No path was found."}, {"member": "HCl", "note": "No path was found."}, {"member": "HF", "note": "Its own record lists a doubt.", "r²SCAN+rVV10": 1.73, "HSE06-D3(BJ)": 1.85, "rev-vdW-DF2": 1.62, "RPBE": 1.81, "ωB97M-V on a cluster": 1.86}, {"member": "H₂O", "note": "Its own record lists a doubt.", "r²SCAN+rVV10": 1.5, "HSE06-D3(BJ)": 1.49, "rev-vdW-DF2": 1.42, "RPBE": 1.67, "ωB97M-V on a cluster": 1.52}], "agreement": {"margin": 0.03, "all methods but RPBE and ωB97M-V on a cluster": {"on_each_member's_sign": {"agree": 3, "disagree": 0}, "on_each_pair's_order": {"agree": 3, "disagree": 0}}, "all methods": {"on_each_member's_sign": {"agree": 3, "disagree": 0}, "on_each_pair's_order": {"agree": 3, "disagree": 0}}, "HSE06-D3(BJ) against r²SCAN+rVV10": {"on_each_member's_sign": {"agree": 3, "disagree": 0}, "on_each_pair's_order": {"agree": 3, "disagree": 0}, "mean_difference": 0.08, "mean_absolute_difference_as_percent_of_the_mean_size": 7.0, "mean_absolute_difference_in_changes_between_members_as_percent_of_their_mean_size": 11.0}, "rev-vdW-DF2 against r²SCAN+rVV10": {"on_each_member's_sign": {"agree": 3, "disagree": 0}, "on_each_pair's_order": {"agree": 3, "disagree": 0}, "mean_difference": -0.0933, "mean_absolute_difference_as_percent_of_the_mean_size": 7.6, "mean_absolute_difference_in_changes_between_members_as_percent_of_their_mean_size": 2.4}, "RPBE against r²SCAN+rVV10": {"on_each_member's_sign": {"agree": 3, "disagree": 0}, "on_each_pair's_order": {"agree": 3, "disagree": 0}, "mean_difference": 0.133, "mean_absolute_difference_as_percent_of_the_mean_size": 10.8, "mean_absolute_difference_in_changes_between_members_as_percent_of_their_mean_size": 7.1}, "ωB97M-V on a cluster against r²SCAN+rVV10": {"on_each_member's_sign": {"agree": 3, "disagree": 0}, "on_each_pair's_order": {"agree": 3, "disagree": 0}, "mean_difference": 0.197, "mean_absolute_difference_as_percent_of_the_mean_size": 16.0, "mean_absolute_difference_in_changes_between_members_as_percent_of_their_mean_size": 33.1}}}, {"quantity": "the largest rise on the whole way from the reactants to the products, any desorption included, in eV", "methods_and_checks": [{"for": ["Br₂", "HF", "H₂O"], "about": "Plane-wave PAW DFT on slabs in VASP 6.6.1, with no zero-point terms. A learned potential proposed the structures, r²SCAN+rVV10 converged them, and any other method is a single point on those. Where 17 saddles from the same search were set against experiments, mostly for small molecules on silicon and metals, r²SCAN+rVV10's energy from the gas was off by 0.38 eV on average (70% of their mean size), and too low in 16. Against seven measured activation energies of eliminations from silanes, halodisilanes and germanes in the gas, r²SCAN+rVV10 with zero-point terms was off by 0.18 eV on average (8%), and missed our mark on the changes between like reactions (0.28 eV off, or about 100% of their mean size). On those molecules ωB97M-V (7%) and CCSD(T) (5%) met our marks. The highest step of one atom's removal didn't predict the measured activation energies of eight whole etches of Si and SiO₂, and missed our mark. Three of those, all by halogens or their atoms, had a stage for which no path to a stable product was found, and the other five were off by 0.8 eV on average (about 80%). These checks, and any counts of repeated searches, are from calculations in our DFT code, another code. The quickest 26 of 28 steps that were searched afresh in both codes had the same sort of outcome, though in one a search found only a part of the path. Their r²SCAN+rVV10 barriers and other energies differed by a mean 0.018 eV (under 2%), and by at most 0.05 eV but for two reaction energies (0.13 and 0.28 eV), whose searches probably found different products. The other 2 weren't compared. RPBE has no dispersion term, so can put a state that dispersion binds, as it does a large adsorbed molecule, far too high. The methods' agreement is therefore also counted without it. A value “on a cluster” is a hybrid's on the slab, corrected to the named method on a cluster that is cut from it, and so isn't independent of that hybrid's."}, {"for": ["HBr", "HCl"], "about": "Plane-wave PAW DFT on slabs in VASP 6.6.1, with no zero-point terms. A learned potential proposed the structures, r²SCAN+rVV10 converged them, and any other method is a single point on those. Where 17 saddles from the same search were set against experiments, mostly for small molecules on silicon and metals, r²SCAN+rVV10's energy from the gas was off by 0.38 eV on average (70% of their mean size), and too low in 16. Against seven measured activation energies of eliminations from silanes, halodisilanes and germanes in the gas, r²SCAN+rVV10 with zero-point terms was off by 0.18 eV on average (8%), and missed our mark on the changes between like reactions (0.28 eV off, or about 100% of their mean size). On those molecules ωB97M-V (7%) and CCSD(T) (5%) met our marks. The highest step of one atom's removal didn't predict the measured activation energies of eight whole etches of Si and SiO₂, and missed our mark. Three of those, all by halogens or their atoms, had a stage for which no path to a stable product was found, and the other five were off by 0.8 eV on average (about 80%). These checks, and any counts of repeated searches, are from calculations in our DFT code, another code. The quickest 26 of 28 steps that were searched afresh in both codes had the same sort of outcome, though in one a search found only a part of the path. Their r²SCAN+rVV10 barriers and other energies differed by a mean 0.018 eV (under 2%), and by at most 0.05 eV but for two reaction energies (0.13 and 0.28 eV), whose searches probably found different products. The other 2 weren't compared. RPBE has no dispersion term, so can put a state that dispersion binds, as it does a large adsorbed molecule, far too high. The methods' agreement is therefore also counted without it."}], "members": [{"member": "Br₂", "note": "Its own record lists a doubt. A search for the etchant's first reaction there has a record of its own. Its path was found by leading the etchant in along one line, and a free one may react elsewhere first. Its molecule's second half binds only later, and may well land elsewhere.", "r²SCAN+rVV10": 0.46, "HSE06-D3(BJ)": 0.59, "rev-vdW-DF2": 0.37, "RPBE": 0.7, "ωB97M-V on a cluster": 0.9}, {"member": "HBr", "note": "No path was found."}, {"member": "HCl", "note": "No path was found."}, {"member": "HF", "note": "Its own record lists a doubt.", "r²SCAN+rVV10": 1.73, "HSE06-D3(BJ)": 1.85, "rev-vdW-DF2": 1.62, "RPBE": 1.81, "ωB97M-V on a cluster": 1.86}, {"member": "H₂O", "note": "Its own record lists a doubt.", "r²SCAN+rVV10": 1.5, "HSE06-D3(BJ)": 1.49, "rev-vdW-DF2": 1.42, "RPBE": 1.81, "ωB97M-V on a cluster": 1.52}], "agreement": {"margin": 0.03, "all methods but RPBE and ωB97M-V on a cluster": {"on_each_member's_sign": {"agree": 3, "disagree": 0}, "on_each_pair's_order": {"agree": 3, "disagree": 0}}, "all methods": {"on_each_member's_sign": {"agree": 3, "disagree": 0}, "on_each_pair's_order": {"agree": 2, "disagree": 0, "too_close_to_tell": 1}}, "HSE06-D3(BJ) against r²SCAN+rVV10": {"on_each_member's_sign": {"agree": 3, "disagree": 0}, "on_each_pair's_order": {"agree": 3, "disagree": 0}, "mean_difference": 0.08, "mean_absolute_difference_as_percent_of_the_mean_size": 7.0, "mean_absolute_difference_in_changes_between_members_as_percent_of_their_mean_size": 11.0}, "rev-vdW-DF2 against r²SCAN+rVV10": {"on_each_member's_sign": {"agree": 3, "disagree": 0}, "on_each_pair's_order": {"agree": 3, "disagree": 0}, "mean_difference": -0.0933, "mean_absolute_difference_as_percent_of_the_mean_size": 7.6, "mean_absolute_difference_in_changes_between_members_as_percent_of_their_mean_size": 2.4}, "RPBE against r²SCAN+rVV10": {"on_each_member's_sign": {"agree": 3, "disagree": 0}, "on_each_pair's_order": {"agree": 2, "disagree": 0, "too_close_to_tell": 1}, "mean_difference": 0.21, "mean_absolute_difference_as_percent_of_the_mean_size": 17.1, "mean_absolute_difference_in_changes_between_members_as_percent_of_their_mean_size": 18.1}, "ωB97M-V on a cluster against r²SCAN+rVV10": {"on_each_member's_sign": {"agree": 3, "disagree": 0}, "on_each_pair's_order": {"agree": 3, "disagree": 0}, "mean_difference": 0.197, "mean_absolute_difference_as_percent_of_the_mean_size": 16.0, "mean_absolute_difference_in_changes_between_members_as_percent_of_their_mean_size": 33.1}}}, {"quantity": "the saddle's energy from the gas, in eV", "methods_and_checks": [{"for": ["Br₂", "HF", "H₂O"], "about": "Plane-wave PAW DFT on slabs in VASP 6.6.1, with no zero-point terms. A learned potential proposed the structures, r²SCAN+rVV10 converged them, and any other method is a single point on those. Where 17 saddles from the same search were set against experiments, mostly for small molecules on silicon and metals, r²SCAN+rVV10's energy from the gas was off by 0.38 eV on average (70% of their mean size), and too low in 16. Against seven measured activation energies of eliminations from silanes, halodisilanes and germanes in the gas, r²SCAN+rVV10 with zero-point terms was off by 0.18 eV on average (8%), and missed our mark on the changes between like reactions (0.28 eV off, or about 100% of their mean size). On those molecules ωB97M-V (7%) and CCSD(T) (5%) met our marks. The highest step of one atom's removal didn't predict the measured activation energies of eight whole etches of Si and SiO₂, and missed our mark. Three of those, all by halogens or their atoms, had a stage for which no path to a stable product was found, and the other five were off by 0.8 eV on average (about 80%). These checks, and any counts of repeated searches, are from calculations in our DFT code, another code. The quickest 26 of 28 steps that were searched afresh in both codes had the same sort of outcome, though in one a search found only a part of the path. Their r²SCAN+rVV10 barriers and other energies differed by a mean 0.018 eV (under 2%), and by at most 0.05 eV but for two reaction energies (0.13 and 0.28 eV), whose searches probably found different products. The other 2 weren't compared. RPBE has no dispersion term, so can put a state that dispersion binds, as it does a large adsorbed molecule, far too high. The methods' agreement is therefore also counted without it. A value “on a cluster” is a hybrid's on the slab, corrected to the named method on a cluster that is cut from it, and so isn't independent of that hybrid's."}, {"for": ["HBr", "HCl"], "about": "Plane-wave PAW DFT on slabs in VASP 6.6.1, with no zero-point terms. A learned potential proposed the structures, r²SCAN+rVV10 converged them, and any other method is a single point on those. Where 17 saddles from the same search were set against experiments, mostly for small molecules on silicon and metals, r²SCAN+rVV10's energy from the gas was off by 0.38 eV on average (70% of their mean size), and too low in 16. Against seven measured activation energies of eliminations from silanes, halodisilanes and germanes in the gas, r²SCAN+rVV10 with zero-point terms was off by 0.18 eV on average (8%), and missed our mark on the changes between like reactions (0.28 eV off, or about 100% of their mean size). On those molecules ωB97M-V (7%) and CCSD(T) (5%) met our marks. The highest step of one atom's removal didn't predict the measured activation energies of eight whole etches of Si and SiO₂, and missed our mark. Three of those, all by halogens or their atoms, had a stage for which no path to a stable product was found, and the other five were off by 0.8 eV on average (about 80%). These checks, and any counts of repeated searches, are from calculations in our DFT code, another code. The quickest 26 of 28 steps that were searched afresh in both codes had the same sort of outcome, though in one a search found only a part of the path. Their r²SCAN+rVV10 barriers and other energies differed by a mean 0.018 eV (under 2%), and by at most 0.05 eV but for two reaction energies (0.13 and 0.28 eV), whose searches probably found different products. The other 2 weren't compared. RPBE has no dispersion term, so can put a state that dispersion binds, as it does a large adsorbed molecule, far too high. The methods' agreement is therefore also counted without it."}], "members": [{"member": "Br₂", "note": "Its own record lists a doubt. A search for the etchant's first reaction there has a record of its own. Its path was found by leading the etchant in along one line, and a free one may react elsewhere first. Its molecule's second half binds only later, and may well land elsewhere.", "r²SCAN+rVV10": 0.09, "HSE06-D3(BJ)": 0.14, "rev-vdW-DF2": -0.06, "RPBE": 0.7, "ωB97M-V on a cluster": 0.5}, {"member": "HBr", "note": "No path was found."}, {"member": "HCl", "note": "No path was found."}, {"member": "HF", "note": "Its own record lists a doubt.", "r²SCAN+rVV10": 1.38, "HSE06-D3(BJ)": 1.56, "rev-vdW-DF2": 1.3, "RPBE": 1.81, "ωB97M-V on a cluster": 1.58}, {"member": "H₂O", "note": "Its own record lists a doubt.", "r²SCAN+rVV10": 1.2, "HSE06-D3(BJ)": 1.23, "rev-vdW-DF2": 1.15, "RPBE": 1.81, "ωB97M-V on a cluster": 1.27}], "agreement": {"margin": 0.03, "all methods but RPBE and ωB97M-V on a cluster": {"on_each_member's_sign": {"agree": 2, "disagree": 1}, "on_each_pair's_order": {"agree": 3, "disagree": 0}}, "all methods": {"on_each_member's_sign": {"agree": 2, "disagree": 1}, "on_each_pair's_order": {"agree": 2, "disagree": 0, "too_close_to_tell": 1}}, "HSE06-D3(BJ) against r²SCAN+rVV10": {"on_each_member's_sign": {"agree": 3, "disagree": 0}, "on_each_pair's_order": {"agree": 3, "disagree": 0}, "mean_difference": 0.0867, "mean_absolute_difference_as_percent_of_the_mean_size": 9.7, "mean_absolute_difference_in_changes_between_members_as_percent_of_their_mean_size": 11.6}, "rev-vdW-DF2 against r²SCAN+rVV10": {"on_each_member's_sign": {"agree": 2, "disagree": 1}, "on_each_pair's_order": {"agree": 3, "disagree": 0}, "mean_difference": -0.0933, "mean_absolute_difference_as_percent_of_the_mean_size": 10.5, "mean_absolute_difference_in_changes_between_members_as_percent_of_their_mean_size": 7.8}, "RPBE against r²SCAN+rVV10": {"on_each_member's_sign": {"agree": 3, "disagree": 0}, "on_each_pair's_order": {"agree": 2, "disagree": 0, "too_close_to_tell": 1}, "mean_difference": 0.55, "mean_absolute_difference_as_percent_of_the_mean_size": 61.8, "mean_absolute_difference_in_changes_between_members_as_percent_of_their_mean_size": 14.0}, "ωB97M-V on a cluster against r²SCAN+rVV10": {"on_each_member's_sign": {"agree": 3, "disagree": 0}, "on_each_pair's_order": {"agree": 3, "disagree": 0}, "mean_difference": 0.227, "mean_absolute_difference_as_percent_of_the_mean_size": 25.5, "mean_absolute_difference_in_changes_between_members_as_percent_of_their_mean_size": 26.4}}}, {"quantity": "the adsorption energy, in eV", "methods_and_checks": ["Plane-wave PAW DFT on slabs in VASP 6.6.1, with no zero-point terms. A learned potential proposed the structures, r²SCAN+rVV10 converged them, and any other method is a single point on those. Where 17 saddles from the same search were set against experiments, mostly for small molecules on silicon and metals, r²SCAN+rVV10's energy from the gas was off by 0.38 eV on average (70% of their mean size), and too low in 16. Against seven measured activation energies of eliminations from silanes, halodisilanes and germanes in the gas, r²SCAN+rVV10 with zero-point terms was off by 0.18 eV on average (8%), and missed our mark on the changes between like reactions (0.28 eV off, or about 100% of their mean size). On those molecules ωB97M-V (7%) and CCSD(T) (5%) met our marks. The highest step of one atom's removal didn't predict the measured activation energies of eight whole etches of Si and SiO₂, and missed our mark. Three of those, all by halogens or their atoms, had a stage for which no path to a stable product was found, and the other five were off by 0.8 eV on average (about 80%). These checks, and any counts of repeated searches, are from calculations in our DFT code, another code. The quickest 26 of 28 steps that were searched afresh in both codes had the same sort of outcome, though in one a search found only a part of the path. Their r²SCAN+rVV10 barriers and other energies differed by a mean 0.018 eV (under 2%), and by at most 0.05 eV but for two reaction energies (0.13 and 0.28 eV), whose searches probably found different products. The other 2 weren't compared. RPBE has no dispersion term, so can put a state that dispersion binds, as it does a large adsorbed molecule, far too high. The methods' agreement is therefore also counted without it. A value “on a cluster” is a hybrid's on the slab, corrected to the named method on a cluster that is cut from it, and so isn't independent of that hybrid's."], "members": [{"member": "Br₂", "note": "Its own record lists a doubt. A search for the etchant's first reaction there has a record of its own.", "r²SCAN+rVV10": -0.37, "HSE06-D3(BJ)": -0.44, "rev-vdW-DF2": -0.43, "RPBE": 0.09, "ωB97M-V on a cluster": -0.41}, {"member": "HF", "note": "Its own record lists a doubt.", "r²SCAN+rVV10": -0.36, "HSE06-D3(BJ)": -0.29, "rev-vdW-DF2": -0.32, "RPBE": -0.01, "ωB97M-V on a cluster": -0.27}, {"member": "H₂O", "note": "Its own record lists a doubt.", "r²SCAN+rVV10": -0.29, "HSE06-D3(BJ)": -0.26, "rev-vdW-DF2": -0.26, "RPBE": 0.14, "ωB97M-V on a cluster": -0.25}], "agreement": {"margin": 0.03, "all methods but RPBE and ωB97M-V on a cluster": {"on_each_member's_sign": {"agree": 3, "disagree": 0}, "on_each_pair's_order": {"agree": 1, "disagree": 0, "too_close_to_tell": 2}}, "all methods": {"on_each_member's_sign": {"agree": 0, "disagree": 2, "too_close_to_tell": 1}, "on_each_pair's_order": {"agree": 1, "disagree": 1, "too_close_to_tell": 1}}, "HSE06-D3(BJ) against r²SCAN+rVV10": {"on_each_member's_sign": {"agree": 3, "disagree": 0}, "on_each_pair's_order": {"agree": 1, "disagree": 0, "too_close_to_tell": 2}, "mean_difference": 0.01, "mean_absolute_difference_as_percent_of_the_mean_size": 16.7, "mean_absolute_difference_in_changes_between_members_as_percent_of_their_mean_size": 175.0}, "rev-vdW-DF2 against r²SCAN+rVV10": {"on_each_member's_sign": {"agree": 3, "disagree": 0}, "on_each_pair's_order": {"agree": 2, "disagree": 0, "too_close_to_tell": 1}, "mean_difference": 0.00333, "mean_absolute_difference_as_percent_of_the_mean_size": 12.7, "mean_absolute_difference_in_changes_between_members_as_percent_of_their_mean_size": 125.0}, "RPBE against r²SCAN+rVV10": {"on_each_member's_sign": {"agree": 0, "disagree": 2, "too_close_to_tell": 1}, "on_each_pair's_order": {"agree": 2, "disagree": 0, "too_close_to_tell": 1}, "mean_difference": 0.413, "mean_absolute_difference_as_percent_of_the_mean_size": 121.6, "mean_absolute_difference_in_changes_between_members_as_percent_of_their_mean_size": 137.5}, "ωB97M-V on a cluster against r²SCAN+rVV10": {"on_each_member's_sign": {"agree": 3, "disagree": 0}, "on_each_pair's_order": {"agree": 1, "disagree": 0, "too_close_to_tell": 2}, "mean_difference": 0.03, "mean_absolute_difference_as_percent_of_the_mean_size": 16.7, "mean_absolute_difference_in_changes_between_members_as_percent_of_their_mean_size": 162.5}}}, {"quantity": "the reaction energy, in eV", "methods_and_checks": [{"for": ["Br₂", "HF", "H₂O"], "about": "Plane-wave PAW DFT on slabs in VASP 6.6.1, with no zero-point terms. A learned potential proposed the structures, r²SCAN+rVV10 converged them, and any other method is a single point on those. Where 17 saddles from the same search were set against experiments, mostly for small molecules on silicon and metals, r²SCAN+rVV10's energy from the gas was off by 0.38 eV on average (70% of their mean size), and too low in 16. Against seven measured activation energies of eliminations from silanes, halodisilanes and germanes in the gas, r²SCAN+rVV10 with zero-point terms was off by 0.18 eV on average (8%), and missed our mark on the changes between like reactions (0.28 eV off, or about 100% of their mean size). On those molecules ωB97M-V (7%) and CCSD(T) (5%) met our marks. The highest step of one atom's removal didn't predict the measured activation energies of eight whole etches of Si and SiO₂, and missed our mark. Three of those, all by halogens or their atoms, had a stage for which no path to a stable product was found, and the other five were off by 0.8 eV on average (about 80%). These checks, and any counts of repeated searches, are from calculations in our DFT code, another code. The quickest 26 of 28 steps that were searched afresh in both codes had the same sort of outcome, though in one a search found only a part of the path. Their r²SCAN+rVV10 barriers and other energies differed by a mean 0.018 eV (under 2%), and by at most 0.05 eV but for two reaction energies (0.13 and 0.28 eV), whose searches probably found different products. The other 2 weren't compared. RPBE has no dispersion term, so can put a state that dispersion binds, as it does a large adsorbed molecule, far too high. The methods' agreement is therefore also counted without it. A value “on a cluster” is a hybrid's on the slab, corrected to the named method on a cluster that is cut from it, and so isn't independent of that hybrid's."}, {"for": ["HBr", "HCl"], "about": "Plane-wave PAW DFT on slabs in VASP 6.6.1, with no zero-point terms. A learned potential proposed the structures, r²SCAN+rVV10 converged them, and any other method is a single point on those. Where 17 saddles from the same search were set against experiments, mostly for small molecules on silicon and metals, r²SCAN+rVV10's energy from the gas was off by 0.38 eV on average (70% of their mean size), and too low in 16. Against seven measured activation energies of eliminations from silanes, halodisilanes and germanes in the gas, r²SCAN+rVV10 with zero-point terms was off by 0.18 eV on average (8%), and missed our mark on the changes between like reactions (0.28 eV off, or about 100% of their mean size). On those molecules ωB97M-V (7%) and CCSD(T) (5%) met our marks. The highest step of one atom's removal didn't predict the measured activation energies of eight whole etches of Si and SiO₂, and missed our mark. Three of those, all by halogens or their atoms, had a stage for which no path to a stable product was found, and the other five were off by 0.8 eV on average (about 80%). These checks, and any counts of repeated searches, are from calculations in our DFT code, another code. The quickest 26 of 28 steps that were searched afresh in both codes had the same sort of outcome, though in one a search found only a part of the path. Their r²SCAN+rVV10 barriers and other energies differed by a mean 0.018 eV (under 2%), and by at most 0.05 eV but for two reaction energies (0.13 and 0.28 eV), whose searches probably found different products. The other 2 weren't compared. RPBE has no dispersion term, so can put a state that dispersion binds, as it does a large adsorbed molecule, far too high. The methods' agreement is therefore also counted without it."}], "members": [{"member": "Br₂", "note": "Its own record lists a doubt. A search for the etchant's first reaction there has a record of its own.", "r²SCAN+rVV10": -2.39, "HSE06-D3(BJ)": -2.54, "rev-vdW-DF2": -2.23, "RPBE": -1.16, "ωB97M-V on a cluster": -2.61}, {"member": "HBr", "note": "Its own record lists a doubt.", "r²SCAN+rVV10": -0.58, "HSE06-D3(BJ)": -0.68, "rev-vdW-DF2": -0.56, "RPBE": 0.27}, {"member": "HCl", "note": "Its own record lists a doubt.", "r²SCAN+rVV10": -0.63, "HSE06-D3(BJ)": -0.65, "rev-vdW-DF2": -0.59, "RPBE": 0.18}, {"member": "HF", "note": "Its own record lists a doubt.", "r²SCAN+rVV10": -1.21, "HSE06-D3(BJ)": -1.03, "rev-vdW-DF2": -1.07, "RPBE": -0.54, "ωB97M-V on a cluster": -1.29}, {"member": "H₂O", "note": "Its own record lists a doubt.", "r²SCAN+rVV10": -0.81, "HSE06-D3(BJ)": -0.68, "rev-vdW-DF2": -0.69, "RPBE": -0.04, "ωB97M-V on a cluster": -0.9}], "agreement": {"margin": 0.03, "all methods but RPBE and ωB97M-V on a cluster": {"on_each_member's_sign": {"agree": 5, "disagree": 0}, "on_each_pair's_order": {"agree": 7, "disagree": 0, "too_close_to_tell": 3}}, "all methods": {"on_each_member's_sign": {"agree": 3, "disagree": 2}, "on_each_pair's_order": {"agree": 7, "disagree": 0, "too_close_to_tell": 3}}, "HSE06-D3(BJ) against r²SCAN+rVV10": {"on_each_member's_sign": {"agree": 5, "disagree": 0}, "on_each_pair's_order": {"agree": 7, "disagree": 0, "too_close_to_tell": 3}, "mean_difference": 0.008, "mean_absolute_difference_as_percent_of_the_mean_size": 10.3, "mean_absolute_difference_in_changes_between_members_as_percent_of_their_mean_size": 21.2}, "rev-vdW-DF2 against r²SCAN+rVV10": {"on_each_member's_sign": {"agree": 5, "disagree": 0}, "on_each_pair's_order": {"agree": 9, "disagree": 0, "too_close_to_tell": 1}, "mean_difference": 0.096, "mean_absolute_difference_as_percent_of_the_mean_size": 8.5, "mean_absolute_difference_in_changes_between_members_as_percent_of_their_mean_size": 9.0}, "RPBE against r²SCAN+rVV10": {"on_each_member's_sign": {"agree": 3, "disagree": 2}, "on_each_pair's_order": {"agree": 10, "disagree": 0}, "mean_difference": 0.866, "mean_absolute_difference_as_percent_of_the_mean_size": 77.0, "mean_absolute_difference_in_changes_between_members_as_percent_of_their_mean_size": 28.6}, "ωB97M-V on a cluster against r²SCAN+rVV10": {"on_each_member's_sign": {"agree": 3, "disagree": 0}, "on_each_pair's_order": {"agree": 3, "disagree": 0}, "mean_difference": -0.13, "mean_absolute_difference_as_percent_of_the_mean_size": 8.8, "mean_absolute_difference_in_changes_between_members_as_percent_of_their_mean_size": 8.9}}}]}